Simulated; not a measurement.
{"material": "amorphous Si₇₄Mg₂₆ oxide", "family": "silicate glasses and oxynitrides", "design": {"base": "Si", "second": "Mg", "second_percent": 26, "third": null, "third_percent": 0, "fourth": null, "fourth_percent": 0, "nitrogen": 0}, "nominal_atomic_percent": {"Mg": 9.49, "O": 63.5, "Si": 27.01}, "method": "One cell of this glass, which learned potentials quenched from the melt and DFT then relaxed. One cell's values scatter about the glass's. Springs kept the hot anions from pairing. So fast a quench leaves more disorder than a real glass has, and the composition may really crystallise or unmix. VASP then calculated the cells in r²SCAN+rVV10 at one k-point, without spin. A cell counts as relaxed if no force is over 0.15 eV/Å. A learned potential proposes how the ions follow a strain or a field, and directions in which it slides are pinned. That can leave one cell's modulus a fifth too high. The moduli are Voigt's averages, an upper bound. Neighbours are counted within 1.32 times the cation's usual distance to its three nearest anions, and their means are over the cations. The mean bond length averages each kind of bond's median. The formation energy is from the elements' crystals and molecules, whose runs had their own cutoff and k-meshes, with no correction. The electrons' responses are plain r²SCAN's. The spectrum is of independent electrons on a finer mesh, with the empty bands raised by HSE06's shift. Tauc's line is fitted where α is 30,000 to 200,000 per cm, and no gap is given where it ends well below the cells' lowest transitions. The index is at 633 nm, from ε∞ in a finite field, with that spectrum's dispersion.", "check_against_measurements": {"summary": "Against measurements on dense films and bulk glasses of oxides and oxynitrides, this method's mean error, and its root-mean-square error in a change, were: density 1% low and 5% (45 cases); Young's modulus 18% low and 21% (29 cases); index 1% high and 3% (34 cases); dielectric constant κ 3% low and 37% (76 cases); Tauc gap 13% low and 23% (31 cases, and 1 with no value). Over amorphous materials of all sorts, they were 1% high and 2% for 50 bond lengths, and 1% high and 13% for 53 coordination numbers. No formation energy or thermal conductivity was compared.", "properties": {"density": {"bar": "met", "least_change_taken_as_resolved": "12%"}, "Young's modulus": {"bar": "missed, with an error in a change of 21% (23% among films), against a bar of 11% and 64% for predicting no change", "least_change_taken_as_resolved": "26%"}, "refractive index": {"bar": "missed, with an error in a change of 4.1% among films, against a bar of 3.5% and 19% for predicting no change", "least_change_taken_as_resolved": "7%"}, "dielectric constant κ": {"bar": "missed, with an error in a change of 37% (45% among films), against a bar of 15% and 90% for predicting no change", "least_change_taken_as_resolved": "45%"}, "Tauc gap": {"bar": "missed, with an error in a change of 23%, against a bar of 9% and 39% for predicting no change", "least_change_taken_as_resolved": "26%"}, "mean bond length": {"bar": "missed, with an error in a change of 2.7% among films, against a bar of 2% and 22% for predicting no change", "least_change_taken_as_resolved": "4%"}, "mean coordination number": {"bar": "missed, with an error in a change of 13% (15% among films), against a bar of 10% and 69% for predicting no change", "least_change_taken_as_resolved": "17%"}}}, "atoms_in_the_cell": {"Mg": 10, "O": 64, "Si": 27}, "density_g_per_cm3": 2.28, "youngs_modulus_gpa": 65.497, "mean_coordination": 4.162, "mean_bond_length_angstrom": 1.742, "formation_energy_ev_per_atom": -2.96, "bulk_modulus_gpa": 39.086, "shear_modulus_gpa": 26.828, "failures": [], "structure_from_the_learned_potential": {"cubic_cell_side_angstrom": 11.419, "positions_angstrom": {"Mg": [[3.15, 6.449, 1.883], [5.059, 7.287, 4.168], [7.054, 2.947, 8.372], [7.701, 7.786, 5.607], [10.487, 8.789, 4.705], [0.478, 4.319, 2.049], [8.207, 3.763, 5.829], [5.321, 2.063, 10.59], [3.943, 3.729, 2.095], [6.34, 2.242, 2.996]], "O": [[1.215, 8.482, 5.463], [9.835, 1.112, 2.391], [7.319, 2.514, 4.6], [10.854, 3.765, 9.363], [9.294, 8.142, 6.83], [0.413, 7.947, 3.247], [4.624, 2.844, 3.691], [9.858, 8.226, 9.579], [2.54, 9.819, 7.42], [3.57, 8.021, 0.975], [4.833, 5.894, 7.94], [7.198, 9.735, 1.008], [4.968, 5.577, 2.69], [0.813, 3.658, 0.16], [2.777, 3.435, 9.87], [3.19, 4.857, 0.592], [6.115, 6.513, 5.668], [10.153, 5.878, 10.703], [9.449, 4.883, 4.956], [5.551, 2.928, 1.046], [10.331, 5.776, 2.576], [3.434, 1.081, 10.588], [8.138, 2.954, 1.419], [10.797, 10.505, 3.962], [8.212, 7.523, 0.036], [3.762, 9.836, 10.501], [6.834, 5.177, 0.716], [2.622, 0.844, 3.595], [2.456, 2.868, 5.211], [9.104, 7.456, 4.203], [0.872, 1.603, 9.912], [6.452, 7.477, 1.952], [6.77, 11.366, 5.328], [2.81, 1.513, 8.054], [8.201, 0.567, 0.216], [6.874, 0.55, 2.406], [4.759, 11.21, 7.999], [1.186, 6.098, 1.629], [6.952, 4.498, 7.166], [4.573, 4.369, 5.874], [3.064, 7.268, 3.805], [4.628, 1.739, 6.128], [10.167, 2.138, 0.004], [0.271, 8.608, 7.833], [7.049, 3.139, 10.355], [10.672, 7.873, 0.828], [5.584, 0.174, 0.022], [5.756, 8.171, 10.877], [0.204, 1.72, 4.131], [9.27, 0.855, 5.013], [1.271, 5.579, 9.958], [4.469, 10.011, 5.732], [10.719, 6.205, 8.17], [3.563, 7.281, 9.81], [4.829, 10.747, 3.413], [7.935, 1.928, 6.965], [1.914, 3.251, 2.714], [7.659, 5.479, 3.158], [5.276, 2.22, 8.668], [2.578, 7.22, 7.362], [6.387, 8.846, 4.51], [2.341, 9.739, 3.386], [4.808, 8.537, 7.879], [3.293, 11.135, 1.37]], "Si": [[3.986, 11.155, 11.364], [4.162, 9.901, 7.293], [3.955, 7.19, 8.251], [9.071, 1.626, 1.088], [4.125, 8.283, 10.959], [1.747, 2.162, 3.916], [10.4, 0.609, 3.882], [11.123, 5.378, 9.492], [3.291, 10.959, 2.983], [11.315, 2.739, 10.537], [6.938, 11.304, 1.001], [5.659, 5.307, 6.65], [1.652, 8.52, 7.047], [4.092, 2.98, 5.201], [4.404, 1.342, 7.665], [6.956, 3.593, 0.459], [2.114, 4.53, 10.892], [6.893, 8.238, 0.587], [6.469, 5.868, 2.138], [10.283, 7.81, 8.04], [2.424, 1.884, 9.554], [9.726, 7.428, 10.983], [9.133, 5.89, 3.791], [5.72, 10.291, 4.708], [1.88, 8.332, 3.954], [11.347, 6.996, 2.012], [7.775, 1.24, 5.502]]}}, "structure_relaxed_by_dft": {"cubic_cell_side_angstrom": 11.383, "positions_angstrom": {"Mg": [[3.142, 6.428, 1.886], [5.033, 7.251, 4.166], [7.057, 2.935, 8.357], [7.677, 7.768, 5.575], [10.442, 8.745, 4.741], [0.462, 4.302, 2.026], [8.192, 3.747, 5.811], [5.316, 2.062, 10.551], [3.913, 3.706, 2.069], [6.321, 2.247, 2.985]], "O": [[1.209, 8.474, 5.461], [9.82, 1.092, 2.383], [7.29, 2.507, 4.592], [10.816, 3.752, 9.313], [9.307, 8.151, 6.761], [0.397, 7.905, 3.253], [4.603, 2.842, 3.667], [9.793, 8.204, 9.537], [2.546, 9.797, 7.421], [3.547, 8.015, 0.997], [4.832, 5.862, 7.945], [7.186, 9.701, 1.023], [4.93, 5.551, 2.69], [0.82, 3.66, 0.142], [2.762, 3.44, 9.805], [3.193, 4.853, 0.576], [6.106, 6.496, 5.664], [10.112, 5.855, 10.662], [9.445, 4.839, 4.919], [5.536, 2.91, 1.04], [10.284, 5.753, 2.538], [3.439, 1.099, 10.543], [8.118, 2.952, 1.436], [10.769, 10.449, 3.962], [8.177, 7.482, 0.05], [3.729, 9.814, 10.465], [6.798, 5.166, 0.712], [2.615, 0.836, 3.632], [2.443, 2.885, 5.2], [9.069, 7.42, 4.178], [0.871, 1.589, 9.875], [6.413, 7.452, 1.958], [6.736, 11.324, 5.324], [2.811, 1.494, 8.01], [8.174, 0.572, 0.208], [6.872, 0.555, 2.412], [4.787, 11.175, 7.964], [1.186, 6.078, 1.617], [6.958, 4.488, 7.158], [4.574, 4.356, 5.864], [3.045, 7.236, 3.809], [4.621, 1.726, 6.088], [10.135, 2.149, 0.011], [0.289, 8.584, 7.844], [7.049, 3.124, 10.325], [10.641, 7.865, 0.814], [5.564, 0.171, 0.034], [5.724, 8.153, 10.85], [0.195, 1.709, 4.137], [9.233, 0.834, 4.994], [1.265, 5.585, 9.907], [4.447, 9.961, 5.704], [10.666, 6.19, 8.123], [3.532, 7.254, 9.794], [4.809, 10.706, 3.386], [7.922, 1.916, 6.952], [1.897, 3.23, 2.693], [7.618, 5.447, 3.157], [5.271, 2.226, 8.633], [2.585, 7.194, 7.328], [6.367, 8.81, 4.483], [2.319, 9.7, 3.356], [4.81, 8.504, 7.87], [3.257, 11.141, 1.365]], "Si": [[3.963, 11.133, 11.328], [4.167, 9.866, 7.275], [3.948, 7.159, 8.24], [9.047, 1.62, 1.092], [4.093, 8.266, 10.937], [1.734, 2.159, 3.916], [10.371, 0.591, 3.875], [11.083, 5.364, 9.445], [3.265, 10.928, 2.973], [11.281, 2.73, 10.494], [6.921, 11.268, 1.005], [5.656, 5.288, 6.648], [1.658, 8.502, 7.04], [4.082, 2.978, 5.181], [4.407, 1.338, 7.629], [6.942, 3.583, 0.462], [2.115, 4.536, 10.835], [6.863, 8.21, 0.595], [6.429, 5.843, 2.138], [10.256, 7.8, 8.008], [2.416, 1.884, 9.504], [9.684, 7.405, 10.945], [9.103, 5.856, 3.765], [5.699, 10.253, 4.681], [1.859, 8.304, 3.95], [11.307, 6.977, 1.996], [7.746, 1.229, 5.491]]}}, "run_times": ["melt and quench on the learned potential PET-MAD-S 1.6 (with VASP's single points, to correct its pressure), 6 runs (99 to 101 atoms): 4,742 to 7,083 s each on 4 vCPUs (AMD EPYC, Intel Xeon).", "r²SCAN+rVV10 relaxation in VASP, 6 runs (99 to 101 atoms): 214 to 867 s each on 16 vCPUs (AMD EPYC, Intel Xeon).", "r²SCAN response to a field in VASP, 4 runs (99 to 101 atoms): 795 to 1,487 s each on 16 vCPUs (AMD EPYC, Intel Xeon).", "r²SCAN response to a field in VASP (again, by damped steps, as the Born charges had missed their sum rule) (99 atoms): 2,618 s on 16 vCPUs (AMD EPYC).", "r²SCAN+rVV10 force constants in VASP, 4 runs (99 to 101 atoms): 373 to 743 s each on 16 vCPUs (AMD EPYC, Intel Xeon).", "r²SCAN+rVV10 elastic constants in VASP, 6 runs (99 to 101 atoms): 732 to 1,144 s each on 16 vCPUs (AMD EPYC, Intel Xeon).", "HSE06 levels in VASP, 4 runs (99 to 101 atoms): 128 to 178 s each on 16 vCPUs (AMD EPYC).", "r²SCAN optical spectrum in VASP, 4 runs (99 to 101 atoms): 324 to 607 s each on 16 vCPUs (AMD EPYC, Intel Xeon)."]}